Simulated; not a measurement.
{"formula": "Ag3IF3", "space_group": "C2/m", "property": "orbital make-up of the electronic states", "method": {"name": "r²SCAN, with Löwdin's projections of the states", "program": "our DFT code", "known_error": "In our tests on 61 crystals, our DFT code and VASP agreed within 0.05 eV on a centre and 1 point on a share nine times in ten, but another choice of orbitals often changes a share by 10 to 60% of itself, and typically moves a centre by 0.1 eV, or by 0.3 for an early metal's d and 0.7 for a metal's p."}, "notes": ["Our DFT code projects the states on free atoms' orbitals, made orthogonal by Löwdin's method, and our own script averages over energy, so counts and shares are approximate.", "A shell's centre is the mean energy of the middle 80% of its filled states, over all its element's atoms, and its marks are the means around their 10% and 90% points. Its count includes its share of the bonds, so a formally empty shell has one too.", "What a shell has below the lowest energy that is counted, as in the 2s bands of N, O and F, is left out, so its count can be short.", "Energies are from the Fermi level, and states are counted down to −12 eV. A shell may have gaps between its marks, so its centre is a mean and needn't be a level. Weight in a distant band can pull a mark far out, and the centre too.", "Densities of states are of both spins, and are converged to about 5%, except beside narrow peaks and in dips. Those at the Fermi level are averaged over about 0.1 eV, so beside a steep edge they take in its tail.", "The rest of the states lies in shells that aren't named, such as most elements' outer s, or in no orbital, as between the atoms. Most metals' empty p shells aren't projected on, so their neighbours' counts and shares take in part of that weight.", "These states are calculated without spin–orbit coupling, which would split I 5p."], "caution": "The crystal's structure or ground state is in some doubt; see the notes after the results.", "structure": {"cell": {"a": 13.032, "b": 3.828, "c": 11.866, "beta": 115.76}, "sites": [["Ag", "4i", 0.0017, 0, 0.2805], ["Ag", "4i", 0.2382, 0, 0.1238], ["Ag", "4i", 0.2915, 0, 0.3988], ["I", "4i", 0.3804, 0, 0.8008], ["F", "4i", 0.1522, 0, 0.4802], ["F", "4i", 0.1732, 0, 0.9035], ["F", "4i", 0.4231, 0, 0.3188]], "relaxed_in": "r²SCAN", "starting_structure": "a calculated one from the Alexandria database"}, "values": {"filled_shells": {"Ag 4d": {"electrons_per_atom": 9.8, "centre_eV": -2.23, "lower_mark_eV": -4.4, "upper_mark_eV": -0.8}, "I 5p": {"electrons_per_atom": 5.1, "centre_eV": -3.08, "lower_mark_eV": -5.1, "upper_mark_eV": -0.5}, "F 2p": {"electrons_per_atom": 5.7, "centre_eV": -3.64, "lower_mark_eV": -4.9, "upper_mark_eV": -1.1}}, "states_at_the_fermi_level_per_eV_per_atom": 0.7, "mean_states_per_eV_per_atom_in_ranges_from_the_fermi_level": {"−1.5 to 0 eV": 1.09, "−0.3 to 0 eV": 0.96, "0 to 0.3 eV": 0.32, "0 to 1.5 eV": 0.096}, "shares_at_the_fermi_level_percent": {"Ag 4d": 52, "F 2p": 23, "I 5p": 23, "the rest": 2}, "states_at_the_fermi_level_per_eV_per_atom_of_its_element": {"Ag 4d": 0.84, "I 5p": 1.13, "F 2p": 0.38}}, "ground_state": {"method": "r²SCAN", "program": "our DFT code", "energy_above_hull_meV_per_atom": 39, "magnetic_order": "none"}, "notes_on_the_results": {"notes": ["Within 1.5 eV of the Fermi level the density of states, per eV and atom and averaged over about 0.1 eV, is highest (2.12) at −1.45 eV. It stays above half of that from −2.68 to −1.23 eV, which reaches beyond those 1.5 eV. Within 1.5 eV of the Fermi level it is lowest (0.000) at +1.30 eV.", "The remaining notes are on the crystal's structure and ground state.", "The crystal's relaxation began in space group P-1 with 14 atoms in the primitive cell, and ended within 0.03 Å of the higher symmetry of space group C2/m.", "By the formula's charges, there are holes on its Ag or its anions, which r²SCAN may spread too far. So the real crystal may have moments or a gap, as most other salts with such holes do in our calculations."]}, "run_times": {"this_property": ["Our DFT code, r²SCAN single point with density of states (14 atoms, 240 k-points, 1,080-point k-mesh for the density of states): 2.2 min on 16 vCPUs (Intel Xeon)."]}}